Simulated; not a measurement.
{"material": "amorphous SiO₂/largely crystalline HfO₂ with an oxide layer of 75% Ta and 25% Mo", "family": "dipole layers between amorphous silica and largely crystalline hafnia", "design": {"dopant": "Mo", "codopant": "Ta", "share": 75}, "added_cations_1e14_per_cm2": {"Mo": 1.81, "Ta": 5.44}, "method": "Learned potentials made this structure. NEP89 quenched the two films, and PET-MAD relaxed them, and then, with every mass set to 25 u, melted the middle of the stack at 5000 K, held it at 3200 K for 4.5 ps, cooled it to 1400 K in 9 ps and then to 100 K, and relaxed it. r²SCAN at 500 eV (PAW, Γ point, dipole correction) then relaxed it for up to 12 steps, towards 0.12 eV/Å. Atoms tagged 0 stayed where the potentials put them, and those tagged 2 moved as one body. The undoped stacks' and crystalline oxides' values were calculated beforehand in the DFT code, with the same PAW files. A threshold shift is the vacuum step of a blank, which is the same stack with a layer of HfO₂, less this stack's.", "check_against_measurements": "This method missed its check: for six elements, differences between mean shifts were 0.32 V off, where 0.25 was allowed and predicting no change gives 0.44. That supports a large change's direction, and not its size. The other quantities are unchecked. No measured shift was compared for Mo.", "limits": "There is no silicon channel, gate metal or fixed charge, and the layer was put at the interface by hand. The potentials have no explicit long-range electrostatics. PET-MAD's energies favour large dipoles more than r²SCAN's do, so it probably exaggerates differences between layers. The slab's free faces can set its gap. The melt's height is fixed by an assumed volume for each oxide, which the added thickness mostly repeats.", "note": "This is one small glass. Its step scatters from glass to glass by 0.6 to 1.2 V, depending on the layer, so only the mean of many is a prediction. A state's shares are as the DFT code divides it among the atoms, and another division would give other shares.", "zero_of_the_shifts": "The blank only adds HfO₂ to HfO₂, which should shift nothing, yet its vacuum step lies 0.26 ± 0.05 V from that of the stack with no layer, for an unknown cause. So the zero of these shifts is unsure by about that much, and those from the blank were mostly more negative than the measured ones.", "threshold_shift_of_all_cells_V": {"mean": -0.332, "standard_error": 0.071, "cells": 123, "mean_from_the_stack_with_no_layer": -0.061}, "r2SCAN": {"vacuum_step_hafnia_less_silica_eV": -0.306, "slab_gap_eV": 2.842, "highest_filled_state_shares": {"O": 0.95, "Si": 0.0, "Hf": 0.05, "Ta": 0.0, "Mo": 0.0}, "lowest_empty_state_shares": {"O": 0.4, "Si": 0.0, "Hf": 0.03, "Ta": 0.15, "Mo": 0.42}, "threshold_shift_V": -1.076, "largest_force_left_eV_per_angstrom": 0.103, "dopants": {"Mo": {"effective_coordination_number": 3.84, "oxygen_bond_angstrom": 1.761, "share_of_its_oxygens_on_Si": 0.12, "share_of_its_oxygens_on_Hf": 0.25}, "Ta": {"effective_coordination_number": 4.68, "oxygen_bond_angstrom": 1.911, "share_of_its_oxygens_on_Si": 0.12, "share_of_its_oxygens_on_Hf": 0.54}}, "Si_O_Si_bridges": 46, "oxygens_on_one_Si": 4, "O_O_bonds": 0}, "structure_from_the_learned_potentials": {"cell_angstrom": [10.5, 10.5, 30.0], "elements": "O O O O O O O O Si O Si O O O Si O Si O O Si O Si O O Si Si Si O O O Si O O O Si O Si O O O Si O O O O O O O O Si Si Si Si O Si O O O O Si O O Si O Si O Si O O O Si Si Hf O O Hf Hf O O O O Hf O O O O O Hf O Hf O O O O Hf O O Hf O Hf O Hf O O O O O O Hf O O O O Hf Hf Hf O Hf O O Hf O O O Hf O Hf O O O Hf Hf O O Hf O Hf O O O Hf O Hf O O O O O Ta O Ta O Ta O O O O O O O O O O Mo O Ta O Ta Ta Mo O O O", "tags": "00101010110110110010100000011110010101010110100010100010111100111010101121212222121221211112112121121212221122221211212211212212212211211112121111111111111111111111111111111", "positions_angstrom": [[5.346, 7.885, 5.479], [6.791, 5.822, 5.88], [9.847, 1.127, 9.08], [0.037, 2.566, 6.695], [6.16, 6.313, 11.763], [3.437, 4.273, 8.114], [8.645, 5.326, 12.05], [1.665, 0.792, 5.727], [3.64, 8.982, 11.164], [8.581, 10.368, 10.586], [1.586, 2.216, 6.489], [7.24, 4.95, 9.843], [0.434, 9.32, 10.454], [2.336, 8.826, 7.225], [8.207, 0.941, 9.354], [1.693, 3.293, 9.919], [7.77, 0.373, 6.328], [4.191, 5.452, 5.856], [6.534, 3.749, 12.078], [1.474, 7.513, 7.702], [5.39, 1.472, 12.018], [8.383, 5.905, 6.149], [7.542, 0.557, 7.923], [5.347, 9.317, 7.676], [9.937, 8.491, 5.939], [5.214, 8.133, 8.79], [2.143, 9.734, 5.864], [0.479, 4.01, 12.029], [4.957, 8.631, 12.029], [3.906, 8.416, 9.668], [10.19, 0.248, 10.448], [5.153, 6.782, 7.875], [8.458, 3.424, 8.015], [2.74, 2.38, 12.109], [2.932, 2.97, 8.929], [3.383, 0.064, 11.138], [5.375, 6.476, 6.278], [6.05, 7.642, 17.296], [8.534, 5.994, 7.774], [2.356, 8.172, 11.689], [9.028, 3.075, 6.517], [7.948, 1.738, 12.946], [9.859, 4.876, 9.787], [8.937, 9.77, 6.029], [0.245, 6.71, 11.481], [9.098, 7.178, 5.403], [3.725, 9.862, 5.423], [1.899, 6.135, 6.922], [7.344, 2.005, 10.266], [8.52, 4.809, 8.885], [6.253, 7.88, 11.426], [2.922, 4.879, 6.683], [5.168, 9.394, 6.047], [10.449, 7.977, 7.394], [8.803, 2.02, 14.309], [0.84, 8.941, 5.16], [6.449, 8.122, 9.838], [0.434, 1.351, 11.404], [8.013, 1.646, 15.661], [1.302, 2.746, 11.395], [6.382, 10.398, 5.614], [2.355, 1.893, 7.876], [1.092, 7.856, 10.718], [4.096, 2.3, 9.851], [6.843, 2.184, 11.819], [8.192, 1.866, 5.82], [3.933, 1.578, 11.31], [2.261, 3.598, 5.891], [1.537, 7.238, 9.29], [8.988, 4.465, 5.665], [10.109, 5.224, 11.355], [7.149, 5.085, 11.456], [3.898, 2.424, 24.415], [9.541, 6.021, 19.134], [2.609, 4.177, 24.785], [0.091, 7.93, 15.92], [1.232, 4.176, 23.315], [0.11, 9.426, 23.018], [7.89, 5.919, 22.824], [7.884, 9.421, 22.824], [3.968, 0.835, 20.665], [3.895, 9.424, 24.415], [3.35, 4.618, 16.51], [5.363, 5.925, 23.017], [5.049, 7.674, 24.836], [6.386, 2.624, 19.084], [2.636, 9.424, 22.832], [0.303, 4.329, 19.404], [6.705, 4.118, 21.197], [2.903, 6.012, 20.734], [1.157, 8.03, 17.631], [7.854, 7.673, 24.776], [6.804, 0.582, 21.191], [3.975, 4.163, 21.034], [1.232, 7.677, 23.317], [8.63, 1.674, 18.618], [2.604, 0.674, 24.786], [3.049, 9.628, 20.757], [1.521, 9.546, 15.564], [3.9, 5.924, 24.413], [1.512, 7.732, 21.121], [6.484, 4.176, 23.31], [1.454, 0.67, 21.184], [10.295, 7.677, 24.84], [5.051, 4.175, 24.837], [2.606, 7.677, 24.788], [0.01, 3.934, 17.355], [1.449, 4.246, 21.177], [9.143, 9.424, 24.407], [2.64, 5.928, 22.831], [0.113, 2.427, 23.019], [5.359, 9.427, 23.02], [8.974, 8.776, 16.76], [9.145, 2.426, 24.408], [5.367, 4.294, 19.624], [0.127, 0.711, 19.424], [5.046, 0.676, 24.839], [2.762, 2.426, 20.7], [7.853, 0.677, 24.772], [10.293, 0.675, 24.836], [0.218, 7.612, 19.566], [4.115, 9.047, 18.715], [7.856, 4.178, 24.785], [6.73, 7.655, 21.164], [6.476, 0.676, 23.307], [7.887, 2.433, 22.824], [8.197, 9.443, 20.773], [0.116, 5.927, 23.024], [10.298, 4.174, 24.838], [9.158, 3.945, 20.522], [1.23, 0.676, 23.314], [9.145, 5.923, 24.41], [6.383, 0.298, 17.274], [9.743, 9.384, 19.336], [6.479, 7.676, 23.306], [6.736, 5.838, 19.3], [5.55, 7.569, 19.439], [3.72, 3.015, 18.744], [4.056, 7.796, 20.902], [2.638, 2.422, 22.833], [8.156, 5.868, 20.702], [5.36, 2.427, 23.019], [7.824, 2.253, 20.647], [9.247, 7.618, 21.039], [7.62, 3.968, 17.003], [0.253, 0.871, 17.265], [1.476, 6.475, 15.131], [7.531, 8.508, 12.205], [7.192, 2.01, 17.392], [1.201, 2.464, 19.314], [1.069, 0.903, 15.683], [5.305, 2.54, 16.477], [7.154, 9.068, 17.158], [3.538, 7.813, 16.406], [2.15, 2.442, 15.52], [4.258, 5.953, 19.158], [9.286, 0.808, 20.925], [4.081, 6.106, 14.214], [6.978, 9.263, 15.043], [9.675, 8.4, 14.099], [3.051, 0.639, 16.978], [1.797, 9.869, 19.118], [9.465, 6.276, 16.058], [3.163, 6.213, 15.612], [10.206, 1.166, 14.374], [9.202, 4.482, 16.21], [7.11, 9.053, 19.093], [2.737, 9.298, 17.491], [3.569, 2.665, 16.907], [7.904, 8.198, 13.972], [7.412, 6.635, 14.34], [9.238, 3.59, 14.52], [1.555, 5.93, 19.244]]}, "structure_after_r2SCAN": {"cell_angstrom": [10.5, 10.5, 30.0], "elements": "O O O O O O O O Si O Si O O O Si O Si O O Si O Si O O Si Si Si O O O Si O O O Si O Si O O O Si O O O O O O O O Si Si Si Si O Si O O O O Si O O Si O Si O Si O O O Si Si Hf O O Hf Hf O O O O Hf O O O O O Hf O Hf O O O O Hf O O Hf O Hf O Hf O O O O O O Hf O O O O Hf Hf Hf O Hf O O Hf O O O Hf O Hf O O O Hf Hf O O Hf O Hf O O O Hf O Hf O O O O O Ta O Ta O Ta O O O O O O O O O O Mo O Ta O Ta Ta Mo O O O", "tags": "00101010110110110010100000011110010101010110100010100010111100111010101121212222121221211112112121121212221122221211212211212212212211211112121111111111111111111111111111111", "positions_angstrom": [[5.346, 7.885, 5.479], [6.791, 5.822, 5.88], [9.844, 1.122, 9.08], [0.037, 2.566, 6.695], [6.149, 6.3, 11.753], [3.437, 4.273, 8.114], [8.633, 5.307, 12.046], [1.665, 0.792, 5.727], [3.623, 8.972, 11.15], [8.584, 10.336, 10.569], [1.586, 2.216, 6.489], [7.239, 4.939, 9.84], [0.44, 9.312, 10.426], [2.336, 8.826, 7.225], [8.209, 0.929, 9.36], [1.689, 3.282, 9.915], [7.77, 0.373, 6.328], [4.191, 5.452, 5.856], [6.526, 3.73, 12.073], [1.474, 7.513, 7.702], [5.364, 1.457, 12.011], [8.383, 5.905, 6.149], [7.542, 0.557, 7.923], [5.347, 9.317, 7.676], [9.937, 8.491, 5.939], [5.214, 8.133, 8.79], [2.143, 9.734, 5.864], [0.472, 4.0, 12.022], [4.929, 8.613, 12.023], [3.895, 8.416, 9.65], [10.188, 0.234, 10.443], [5.153, 6.782, 7.875], [8.458, 3.424, 8.015], [2.73, 2.371, 12.104], [2.932, 2.97, 8.929], [3.363, 0.054, 11.121], [5.375, 6.476, 6.278], [5.848, 7.546, 17.365], [8.534, 5.994, 7.774], [2.343, 8.159, 11.676], [9.028, 3.075, 6.517], [7.882, 1.678, 12.979], [9.856, 4.867, 9.787], [8.937, 9.77, 6.029], [0.229, 6.702, 11.475], [9.098, 7.178, 5.403], [3.725, 9.862, 5.423], [1.899, 6.135, 6.922], [7.346, 1.978, 10.282], [8.52, 4.809, 8.885], [6.244, 7.875, 11.449], [2.922, 4.879, 6.683], [5.168, 9.394, 6.047], [10.449, 7.977, 7.394], [8.695, 1.926, 14.381], [0.84, 8.941, 5.16], [6.436, 8.126, 9.854], [0.422, 1.342, 11.4], [7.853, 1.58, 15.708], [1.292, 2.737, 11.392], [6.382, 10.398, 5.614], [2.355, 1.893, 7.876], [1.08, 7.843, 10.711], [4.091, 2.292, 9.846], [6.823, 2.158, 11.836], [8.192, 1.866, 5.82], [3.915, 1.565, 11.302], [2.261, 3.598, 5.891], [1.531, 7.225, 9.284], [8.988, 4.465, 5.665], [10.098, 5.213, 11.359], [7.138, 5.069, 11.455], [3.612, 2.345, 24.512], [9.266, 5.929, 19.224], [2.323, 4.098, 24.882], [-0.047, 7.829, 15.996], [0.946, 4.097, 23.412], [-0.176, 9.348, 23.115], [7.604, 5.841, 22.921], [7.598, 9.342, 22.92], [3.699, 0.759, 20.794], [3.608, 9.345, 24.512], [3.242, 4.577, 16.576], [5.077, 5.846, 23.114], [4.763, 7.596, 24.933], [6.178, 2.583, 19.132], [2.35, 9.346, 22.929], [0.032, 4.238, 19.516], [6.422, 4.038, 21.288], [2.635, 5.935, 20.834], [0.948, 7.948, 17.742], [7.568, 7.594, 24.873], [6.543, 0.508, 21.27], [3.702, 4.076, 21.112], [0.946, 7.598, 23.414], [8.426, 1.615, 18.694], [2.318, 0.596, 24.883], [2.78, 9.553, 20.87], [1.38, 9.458, 15.683], [3.614, 5.845, 24.51], [1.242, 7.668, 21.202], [6.197, 4.097, 23.407], [1.179, 0.578, 21.277], [10.009, 7.598, 24.937], [4.764, 4.096, 24.934], [2.32, 7.598, 24.885], [-0.17, 3.824, 17.455], [1.174, 4.167, 21.274], [8.857, 9.345, 24.504], [2.354, 5.849, 22.928], [-0.174, 2.348, 23.116], [5.073, 9.348, 23.117], [8.782, 8.582, 16.852], [8.859, 2.347, 24.505], [5.106, 4.215, 19.714], [-0.139, 0.643, 19.512], [4.76, 0.597, 24.936], [2.495, 2.343, 20.814], [7.567, 0.598, 24.869], [10.007, 0.597, 24.933], [-0.057, 7.516, 19.66], [3.898, 8.991, 18.811], [7.57, 4.099, 24.882], [6.455, 7.576, 21.256], [6.19, 0.598, 23.404], [7.601, 2.355, 22.921], [7.947, 9.375, 20.879], [-0.171, 5.849, 23.12], [10.011, 4.095, 24.935], [8.887, 3.865, 20.633], [0.944, 0.597, 23.412], [8.858, 5.845, 24.507], [6.26, 0.212, 17.343], [9.509, 9.31, 19.44], [6.193, 7.597, 23.403], [6.475, 5.755, 19.389], [5.295, 7.492, 19.534], [3.482, 2.916, 18.81], [3.789, 7.721, 20.99], [2.352, 2.344, 22.93], [7.882, 5.786, 20.798], [5.074, 2.348, 23.116], [7.556, 2.179, 20.746], [8.98, 7.533, 21.126], [7.463, 3.895, 17.035], [0.044, 0.796, 17.33], [1.377, 6.436, 15.171], [7.485, 8.507, 12.27], [7.001, 1.956, 17.451], [0.946, 2.386, 19.429], [0.921, 0.826, 15.783], [5.127, 2.45, 16.552], [6.977, 8.949, 17.253], [3.36, 7.744, 16.548], [1.957, 2.402, 15.604], [3.998, 5.881, 19.265], [9.022, 0.74, 21.012], [4.009, 6.131, 14.31], [6.813, 9.205, 15.133], [9.567, 8.402, 14.202], [2.839, 0.589, 17.046], [1.572, 9.843, 19.189], [9.381, 6.15, 16.072], [3.056, 6.183, 15.688], [10.069, 1.033, 14.436], [9.069, 4.37, 16.265], [6.891, 8.952, 19.184], [2.509, 9.252, 17.605], [3.388, 2.62, 16.973], [7.796, 8.193, 14.064], [7.357, 6.601, 14.378], [9.164, 3.485, 14.569], [1.284, 5.836, 19.35]]}, "run_times": ["melt and quench of 2 cells with the learned potential PET-MAD, 64 runs (173 atoms): 2,261 to 5,002 s each on 4 vCPUs (AMD EPYC, Intel Xeon).", "r²SCAN relaxation, 128 runs (173 atoms): 143 to 1,154 s each on 16 vCPUs (AMD EPYC, Intel Xeon).", "HSE06 single point, 4 runs (173 atoms): 465 to 1,065 s each on 16 vCPUs (AMD EPYC, Intel Xeon)."]}